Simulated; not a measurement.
{"formula": "ZnSiO3", "space_group": "Ibam", "property": "refractive index and optical absorption", "method": {"name": "r²SCAN by independent particles, moved to HSE06's gap, without excitons, local fields, phonons or spin–orbit coupling", "program": "dft", "known_error": "In our tests on 54 crystals with direct gaps over 1.2 eV, it missed the refractive index measured below the gap by 3% on average, while Abbe numbers were about a quarter too high, and absorption near the edge was often only half the measured."}, "notes": ["The remaining notes are on the crystal's structure and ground state.", "The gap in r²SCAN is typically 20 to 30% too narrow, by our tests."], "caution": "The crystal's structure or ground state is in some doubt; see the notes after the results.", "structure": {"cell": {"a": 9.385, "b": 9.625, "c": 5.469}, "sites": [["Zn", "8g", 0, 0.1886, 0.25], ["Si", "8j", 0.2084, 0.4179, 0], ["O", "8f", 0.3347, 0, 0.25], ["O", "8j", 0.12, 0.8963, 0], ["O", "8j", 0.1189, 0.274, 0]], "relaxed_in": "r²SCAN", "starting_structure": "a calculated one from the Alexandria database"}, "values": {"refractive_index_at_long_wavelengths": 1.63, "electronic_permittivity": 2.65, "refractive_index_at_589_nm": 1.64, "refractive_index_at_589_nm_by_polarisation": {"along a": 1.64, "along b": 1.61, "along c": 1.68}, "birefringence_at_long_wavelengths": 0.061, "birefringence_at_589_nm": 0.063, "abbe_number": 66, "onset_of_direct_absorption_at_1_per_μm_eV": 5.94, "onset_above_band_gap_eV": 0.23, "onset_of_direct_absorption_at_10_per_μm_eV": 7.04, "direct_absorption_at_589_nm_per_μm": 0, "efficiency_of_an_ideal_solar_cell_0.5_μm_thick_by_direct_absorption_percent": 0.0}, "measured": ["Measured on ZnSiO3 (amorphous): refractive index 1.65 (at 589 nm)."], "ground_state": {"method": "r²SCAN", "program": "dft", "energy_above_hull_meV_per_atom": 39, "magnetic_order": "none"}, "notes_on_the_results": {"notes": ["Every transition is moved up by 1.37 eV, which makes the least direct gap 5.79 eV, as in HSE06. The band gap in HSE06 is 5.71 eV, and without phonons nothing is absorbed between the two.", "The transition across r²SCAN's least direct gap, at Γ, is weak: its Kane energy 2|p|²/m is 0.65 eV, as a mean over polarisations (0.00 along a, 2.0 along b and 0.00 along c). The first transition at that point whose mean Kane energy is 1 eV or more lies 0.30 eV higher.", "Some polarisation reaches 1 per μm at 5.82 eV, and at 6.05 eV all of them do, a spread of 0.23 eV. By axis, it is first reached at 6.05 eV along a, 5.82 eV along b and 5.95 eV along c.", "Up to 13 eV, the mean ε₂, smoothed, has a peak of 2.9 at 11.9 eV.", "The onsets share the error of HSE06's gap. In our tests on crystals other than halides to which it gave 4 to 6 eV, HSE06 missed 14 measured band gaps by 0.4 eV on average, nearly always too narrow, and 28 edges of absorption by as much, either way.", "The remaining notes are on the crystal's structure and ground state.", "The crystal's relaxation moved far from the starting structure.", "Another structure of this formula, a measured one (COD 2106565) in space group C2/c, lies 11 meV per atom below the crystal."]}, "run_times": {"this_property": ["HSE06 single point with band energies (20 atoms, 24 k-points, bands at 3 k-points): 22 s on 16 vCPUs (AMD EPYC).", "r²SCAN single point with independent-particle optics, 2 runs (20 atoms, 75 k-points): 36 s (1 k-point for the optics, 34 empty bands) and 3.9 min (56 empty bands) on 4 vCPUs (AMD EPYC).", "Together these used 24 vCPU-minutes."]}}